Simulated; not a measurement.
{"formula": "Na3CdIn3Br8", "space_group": "R-3m", "property": "electric field gradients and quadrupole couplings", "method": {"name": "r²SCAN+rVV10", "program": "dft", "known_error": "In our tests on 74 crystals, 83 quadrupole couplings of various elements lay typically 10% from the measured ones, and within 25% four times in five, though small ones can be far off."}, "notes": ["The gradients are for atoms at rest. Vzz is the tensor's principal value of largest size. A coupling is the size of eQVzz/h, for the isotope's tabulated quadrupole moment Q (Stone, IAEA, INDC(NDS)-0833, 2021). A site's number counts its element's sites in the structure's order.", "Spin–orbit coupling is left out, which can move the gradients at and beside In. In our tests it moved some heavy elements' by next to nothing, and Bi's in Bi₂Se₃ by over half.", "The remaining notes are on the crystal's structure and ground state.", "The gap of a halide in r²SCAN+rVV10 is typically 25 to 35% too narrow, by our tests."], "structure": {"cell": {"a": 8.416, "c": 23.102}, "sites": [["Na", "9d", 0.5, 0, 0.5], ["Cd", "3b", 0, 0, 0.5], ["In", "9e", 0.5, 0, 0], ["Br", "6c", 0, 0, 0.2381], ["Br", "18h", 0.1587, 0.8413, 0.5687]], "relaxed_in": "r²SCAN+rVV10", "starting_structure": "a calculated one from the Alexandria database"}, "values": {"sites": {"Na": {"Vzz_1e21_V_per_m2": 0.173, "asymmetry": 0.2, "isotope": "23Na", "quadrupole_coupling_size_MHz": 0.435, "highest_NQR_line_MHz": 0.219}, "Cd": {"Vzz_1e21_V_per_m2": 0.39, "asymmetry": 0.0}, "In": {"Vzz_1e21_V_per_m2": -2.77, "asymmetry": 0.4, "isotope": "115In", "quadrupole_coupling_size_MHz": 51.7, "highest_NQR_line_MHz": 8.5}, "Br1": {"Vzz_1e21_V_per_m2": 3.31, "asymmetry": 0.0, "Vzz_axis": "along c", "isotope": "79Br", "quadrupole_coupling_size_MHz": 24.7, "highest_NQR_line_MHz": 12.4}, "Br2": {"Vzz_1e21_V_per_m2": 8.47, "asymmetry": 0.39, "Vzz_axis": "towards a neighbouring Cd", "isotope": "79Br", "quadrupole_coupling_size_MHz": 63.2, "highest_NQR_line_MHz": 32.4}}}, "ground_state": {"method": "r²SCAN+rVV10", "program": "dft", "energy_above_hull_meV_per_atom": 48, "magnetic_order": "none"}, "notes_on_the_results": {"notes": ["By Löwdin's projections, Br1's p orbital along the axis of Vzz holds 1.82 electrons, and the two across it 1.86 each on average; Br2's p orbital along the axis of Vzz holds 1.85 electrons, and the two across it 1.86 each on average. These counts move charge from anions to cations, so they compare only between sites with like neighbours, and to about 0.03 electron. In our tests an imbalance of under 0.2 electron followed the gradient poorly."]}, "run_times": {"this_property": ["r²SCAN+rVV10 single point with electric field gradients (15 atoms, 108 k-points): 21 s on 4 vCPUs (Intel Xeon).", "r²SCAN+rVV10 single point (15 atoms, 108 k-points): 56 s on 4 vCPUs (Intel Xeon).", "Together these used 5.1 vCPU-minutes."]}}